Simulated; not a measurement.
{"formula": "CaInGaF6", "space_group": "P312", "property": "band gap", "method": {"name": "HSE06, without phonons or spin–orbit coupling, but for the values that name the coupling", "program": "dft", "known_error": "In our tests on ten ionic halides to which it gave 4 to 6 eV, HSE06 was 1.1 to 2.6 eV narrower than the measured band gap."}, "notes": ["HSE06's band edges were sought on its k-mesh, at points where the ground state's bands lie at or near their edges, and where its own levels pointed to a narrower gap. So a place that symmetry doesn't fix is usually taken from those bands, and is only rough.", "Coordinates of k are in the reciprocal axes of the conventional cell."], "values": {"band_gap_eV": 4.84, "gap_type": "indirect", "valence_top_at": "near k = (0.33, 0.33, 0.22)", "conduction_bottom_at": "A", "least_direct_gap_eV": 5.04, "least_direct_gap_at": "A", "band_gap_with_spin_orbit_eV": 4.83}, "structure": {"cell": {"a": 5.667, "c": 5.632}, "sites": [["Ca", "1a", 0, 0, 0], ["In", "1d", "1/3", "2/3", 0.5], ["Ga", "1e", "2/3", "1/3", 0], ["F", "6l", 0.3794, 0.0661, 0.8098]], "relaxed_in": "r²SCAN", "starting_structure": "a calculated one from the Alexandria database"}, "ground_state": {"method": "r²SCAN", "program": "dft", "energy_above_hull_meV_per_atom": 69, "band_gap_eV": 4.13, "magnetic_order": "none"}, "notes_on_the_results": {"notes": ["The gap with spin–orbit coupling is HSE06's, less the 0.01 eV that the coupling takes from the gap in r²SCAN on this structure."]}, "run_times": {"this_property": ["HSE06 single point with band energies (9 atoms, 4×4×4 k-mesh, bands at 1 k-point): 21 s on 16 vCPUs (AMD EPYC).", "r²SCAN+SOC single point with band energies (9 atoms, 4×4×4 k-mesh, with a search for the band edges over many further k-points): 36 s on 16 vCPUs (Intel Xeon).", "Together these used 15 vCPU-minutes.", "Of these, the runs added for a study of the band edges with spin–orbit coupling (methods run: r²SCAN+SOC) used 9.6 vCPU-minutes.", "A calculation may also rest on runs that weren't added for it."]}}